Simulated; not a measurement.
{"material": "amorphous SiO₂/largely crystalline HfO₂ with an oxide layer of 75% La and 25% Mg", "family": "dipole layers between amorphous silica and largely crystalline hafnia", "design": {"dopant": "La", "codopant": "Mg", "share": 25}, "added_cations_1e14_per_cm2": {"La": 5.44, "Mg": 1.81}, "method": "Learned potentials made this structure. NEP89 quenched the two films, and PET-MAD relaxed them, and then, with every mass set to 25 u, melted the middle of the stack at 5000 K, held it at 3200 K for 4.5 ps, cooled it to 1400 K in 9 ps and then to 100 K, and relaxed it. r²SCAN at 500 eV (PAW, Γ point, dipole correction) then relaxed it for up to 12 steps, towards 0.12 eV/Å. Atoms tagged 0 stayed where the potentials put them, and those tagged 2 moved as one body. The undoped stacks' and crystalline oxides' values were calculated beforehand in the DFT code, with the same PAW files. A threshold shift is the vacuum step of a blank, which is the same stack with a layer of HfO₂, less this stack's.", "check_against_measurements": "This method missed its check: for six elements, differences between mean shifts were 0.32 V off, where 0.25 was allowed and predicting no change gives 0.44. That supports a large change's direction, and not its size. The other quantities are unchecked.", "limits": "There is no silicon channel, gate metal or fixed charge, and the layer was put at the interface by hand. The potentials have no explicit long-range electrostatics. PET-MAD's energies favour large dipoles more than r²SCAN's do, so it probably exaggerates differences between layers. The slab's free faces can set its gap. The melt's height is fixed by an assumed volume for each oxide, which the added thickness mostly repeats.", "note": "This is one small glass. Its step scatters from glass to glass by 0.6 to 1.2 V, depending on the layer, so only the mean of many is a prediction. A state's shares are as the DFT code divides it among the atoms, and another division would give other shares.", "zero_of_the_shifts": "The blank only adds HfO₂ to HfO₂, which should shift nothing, yet its vacuum step lies 0.26 ± 0.05 V from that of the stack with no layer, for an unknown cause. So the zero of these shifts is unsure by about that much, and those from the blank were mostly more negative than the measured ones.", "threshold_shift_of_all_cells_V": {"mean": -0.544, "standard_error": 0.069, "cells": 126, "mean_from_the_stack_with_no_layer": -0.279}, "r2SCAN": {"vacuum_step_hafnia_less_silica_eV": -0.608, "slab_gap_eV": 4.394, "highest_filled_state_shares": {"O": 0.93, "Si": 0.0, "Hf": 0.03, "La": 0.04, "Mg": 0.0}, "lowest_empty_state_shares": {"O": 0.39, "Si": 0.0, "Hf": 0.6, "La": 0.0, "Mg": 0.0}, "threshold_shift_V": -0.682, "largest_force_left_eV_per_angstrom": 0.104, "dopants": {"La": {"effective_coordination_number": 5.01, "oxygen_bond_angstrom": 2.395, "share_of_its_oxygens_on_Si": 0.45, "share_of_its_oxygens_on_Hf": 0.7}, "Mg": {"effective_coordination_number": 5.27, "oxygen_bond_angstrom": 2.114, "share_of_its_oxygens_on_Si": 0.0, "share_of_its_oxygens_on_Hf": 0.92}}, "Si_O_Si_bridges": 42, "oxygens_on_one_Si": 12, "O_O_bonds": 0}, "structure_from_the_learned_potentials": {"cell_angstrom": [10.5, 10.5, 29.0], "elements": "O O O Si O Si Si Si Si O O O Si O O Si O O Si O Si O O Si O Si O Si O Si O O O O O Si O O Si O Si O O O O O O Si O O O O O O O Si O Si Si Si Si O Si O O O O O Si O O O O Hf O Hf Hf O O O O O O O O O Hf Hf O O O Hf O Hf O O O O Hf O Hf O O O Hf O Hf Hf O O O O Hf Hf Hf O Hf Hf O Hf O O O Hf Hf Hf O O O Hf O Hf O O O O O O O O Hf O O O La La O O O O O O La O La Mg O Mg La O O O La", "tags": "1010011110010111110000110000100011111101010100100001000111101011010101002212212212222111212111222221221121112122122111121111221212211121211112221111111111111111111", "positions_angstrom": [[0.627, 8.288, 14.322], [8.64, 5.703, 7.447], [1.437, 9.965, 9.486], [5.654, 4.928, 6.637], [6.681, 10.021, 8.747], [5.646, 0.744, 8.896], [2.653, 4.687, 14.79], [4.517, 9.17, 10.203], [1.85, 4.963, 9.127], [6.353, 4.644, 8.084], [8.553, 8.902, 7.329], [10.004, 3.003, 11.455], [1.719, 0.686, 8.428], [8.04, 4.102, 12.595], [9.551, 5.888, 11.225], [0.042, 9.859, 10.395], [4.236, 10.433, 9.2], [10.387, 0.322, 11.697], [2.967, 1.622, 5.859], [2.766, 3.223, 5.548], [8.082, 9.222, 8.826], [2.188, 3.916, 7.917], [8.144, 7.818, 9.683], [1.066, 2.714, 10.85], [8.873, 7.211, 5.3], [7.969, 4.474, 8.294], [9.904, 9.843, 5.288], [2.728, 4.519, 6.502], [3.251, 5.853, 13.854], [0.227, 0.651, 5.829], [0.451, 7.987, 6.67], [4.494, 1.259, 5.366], [7.232, 0.806, 12.351], [9.197, 10.184, 9.519], [8.266, 4.24, 9.841], [3.487, 7.291, 9.25], [1.275, 1.904, 9.481], [8.328, 7.972, 12.275], [8.563, 2.838, 5.906], [3.199, 5.762, 9.613], [8.208, 5.837, 5.876], [5.897, 1.611, 10.229], [2.876, 1.287, 7.453], [4.672, 1.766, 12.565], [8.455, 3.114, 7.52], [5.592, 3.574, 5.772], [3.105, 3.208, 14.156], [9.53, 8.482, 6.116], [0.432, 0.506, 7.445], [6.58, 5.996, 5.829], [1.726, 0.815, 5.167], [3.161, 8.294, 10.598], [4.114, 5.325, 6.763], [0.811, 6.047, 8.456], [7.326, 1.817, 5.491], [9.1, 7.46, 11.003], [2.081, 2.203, 11.974], [3.124, 1.891, 13.195], [7.772, 0.884, 15.368], [1.43, 6.865, 7.204], [5.781, 0.946, 11.717], [1.761, 5.754, 6.053], [8.938, 4.38, 11.313], [1.342, 4.263, 10.45], [8.563, 4.352, 5.22], [5.297, 9.813, 11.472], [5.712, 1.647, 7.604], [5.024, 7.886, 9.262], [5.797, 2.002, 6.034], [2.891, 0.453, 13.894], [2.737, 7.598, 7.834], [9.898, 2.016, 5.525], [8.243, 3.035, 22.02], [9.717, 10.034, 23.404], [4.436, 1.124, 19.852], [9.718, 3.034, 23.404], [1.879, 8.284, 22.301], [6.91, 8.226, 20.192], [0.512, 4.782, 23.772], [2.992, 6.534, 22.017], [1.912, 6.58, 18.16], [5.713, 6.536, 21.823], [8.571, 1.285, 23.833], [3.32, 4.784, 23.831], [8.241, 6.537, 22.02], [6.82, 6.566, 18.054], [9.182, 1.408, 12.941], [5.546, 9.915, 19.552], [0.512, 8.284, 23.775], [8.568, 4.664, 16.111], [5.712, 10.034, 21.823], [5.465, 3.048, 19.662], [6.721, 2.978, 18.093], [0.519, 6.684, 19.624], [0.466, 3.033, 21.816], [5.76, 1.283, 23.78], [2.994, 3.034, 22.016], [8.572, 8.286, 23.833], [4.466, 3.033, 23.407], [8.76, 1.075, 16.669], [7.13, 1.285, 22.308], [3.319, 1.285, 23.83], [4.368, 10.232, 17.754], [7.221, 9.999, 18.352], [7.131, 4.785, 22.306], [9.407, 6.213, 18.569], [5.66, 6.553, 19.703], [0.479, 9.982, 19.767], [0.463, 10.033, 21.817], [6.831, 4.75, 20.156], [0.464, 6.534, 21.818], [8.573, 4.786, 23.832], [8.216, 8.053, 18.329], [7.128, 8.285, 22.31], [1.882, 4.782, 22.301], [1.69, 1.322, 20.121], [4.115, 10.315, 15.648], [2.98, 1.22, 18.321], [0.077, 1.692, 14.293], [4.463, 10.033, 23.407], [1.698, 8.325, 20.207], [9.266, 3.269, 18.546], [4.282, 5.076, 19.481], [2.79, 4.669, 18.175], [1.88, 1.284, 22.3], [9.717, 6.534, 23.404], [9.682, 1.054, 19.648], [5.761, 4.783, 23.777], [1.428, 3.022, 18.019], [4.464, 6.532, 23.407], [5.716, 3.033, 21.822], [8.023, 1.478, 18.551], [3.336, 4.788, 16.278], [4.467, 8.16, 19.279], [3.319, 8.284, 23.829], [1.518, 10.058, 18.091], [0.512, 1.285, 23.772], [6.88, 1.391, 20.207], [1.326, 4.745, 20.045], [9.247, 8.444, 16.675], [0.322, 2.881, 19.707], [2.991, 10.034, 22.017], [8.24, 10.035, 22.02], [5.76, 8.284, 23.782], [6.906, 8.771, 13.766], [10.254, 3.132, 16.08], [7.444, 6.609, 14.566], [2.786, 8.849, 15.973], [2.732, 1.152, 16.328], [3.971, 2.974, 18.274], [0.014, 8.279, 10.8], [4.71, 8.932, 14.202], [2.745, 8.018, 13.5], [9.706, 8.473, 19.62], [9.693, 6.709, 15.228], [7.971, 4.794, 18.238], [8.658, 10.384, 14.375], [2.886, 8.424, 18.003], [0.653, 10.114, 15.637], [1.024, 4.82, 15.021], [7.914, 2.314, 14.591], [6.274, 0.311, 15.513], [6.847, 4.513, 14.625]]}, "structure_after_r2SCAN": {"cell_angstrom": [10.5, 10.5, 29.0], "elements": "O O O Si O Si Si Si Si O O O Si O O Si O O Si O Si O O Si O Si O Si O Si O O O O O Si O O Si O Si O O O O O O Si O O O O O O O Si O Si Si Si Si O Si O O O O O Si O O O O Hf O Hf Hf O O O O O O O O O Hf Hf O O O Hf O Hf O O O O Hf O Hf O O O Hf O Hf Hf O O O O Hf Hf Hf O Hf Hf O Hf O O O Hf Hf Hf O O O Hf O Hf O O O O O O O O Hf O O O La La O O O O O O La O La Mg O Mg La O O O La", "tags": "1010011110010111110000110000100011111101010100100001000111101011010101002212212212222111212111222221221121112122122111121111221212211121211112221111111111111111111", "positions_angstrom": [[0.641, 8.212, 14.169], [8.64, 5.703, 7.447], [1.452, 9.989, 9.5], [5.654, 4.928, 6.637], [6.681, 10.021, 8.747], [5.631, 0.738, 8.888], [2.531, 4.636, 14.571], [4.526, 9.166, 10.17], [1.879, 4.974, 9.12], [6.353, 4.644, 8.084], [8.553, 8.902, 7.329], [10.078, 2.971, 11.281], [1.719, 0.686, 8.428], [8.222, 3.787, 12.557], [9.558, 5.846, 11.27], [0.042, 9.865, 10.389], [4.228, 10.413, 9.158], [10.366, 0.337, 11.658], [2.967, 1.622, 5.859], [2.766, 3.223, 5.548], [8.082, 9.222, 8.826], [2.188, 3.916, 7.917], [8.123, 7.854, 9.772], [1.138, 2.71, 10.768], [8.873, 7.211, 5.3], [7.969, 4.474, 8.294], [9.904, 9.843, 5.288], [2.728, 4.519, 6.502], [3.206, 5.736, 13.613], [0.227, 0.651, 5.829], [0.451, 7.987, 6.67], [4.494, 1.259, 5.366], [7.235, 0.834, 12.271], [9.213, 10.178, 9.481], [8.258, 4.258, 9.836], [3.511, 7.287, 9.23], [1.284, 1.947, 9.384], [8.568, 7.899, 12.426], [8.563, 2.838, 5.906], [3.246, 5.755, 9.573], [8.208, 5.837, 5.876], [5.83, 1.625, 10.213], [2.876, 1.287, 7.453], [4.686, 1.712, 12.603], [8.455, 3.114, 7.52], [5.592, 3.574, 5.772], [3.017, 3.128, 14.05], [9.53, 8.482, 6.116], [0.432, 0.506, 7.445], [6.58, 5.996, 5.829], [1.726, 0.815, 5.167], [3.176, 8.283, 10.572], [4.114, 5.325, 6.763], [0.811, 6.047, 8.456], [7.326, 1.817, 5.491], [9.15, 7.452, 11.03], [2.16, 2.113, 11.822], [3.094, 1.81, 13.114], [7.822, 0.792, 15.253], [1.43, 6.865, 7.204], [5.772, 0.928, 11.693], [1.761, 5.754, 6.053], [9.01, 4.307, 11.265], [1.431, 4.278, 10.463], [8.563, 4.352, 5.22], [5.312, 9.808, 11.423], [5.712, 1.647, 7.604], [5.042, 7.885, 9.232], [5.797, 2.002, 6.034], [2.808, 0.337, 13.72], [2.737, 7.598, 7.834], [9.898, 2.016, 5.525], [8.104, 2.997, 21.763], [9.578, 9.996, 23.148], [4.328, 1.103, 19.612], [9.58, 2.996, 23.148], [1.741, 8.246, 22.045], [6.798, 8.162, 19.924], [0.374, 4.744, 23.516], [2.854, 6.496, 21.76], [1.737, 6.547, 17.915], [5.575, 6.498, 21.566], [8.433, 1.247, 23.576], [3.182, 4.746, 23.574], [8.102, 6.499, 21.764], [6.583, 6.471, 17.772], [9.121, 1.562, 12.814], [5.458, 9.874, 19.321], [0.373, 8.247, 23.519], [8.437, 4.74, 15.911], [5.574, 9.996, 21.567], [5.353, 3.021, 19.402], [6.61, 2.899, 17.825], [0.353, 6.676, 19.357], [0.327, 2.995, 21.56], [5.622, 1.246, 23.523], [2.856, 2.996, 21.76], [8.433, 8.248, 23.577], [4.328, 2.995, 23.15], [8.834, 0.927, 16.546], [6.991, 1.247, 22.052], [3.18, 1.247, 23.573], [4.319, 10.188, 17.553], [7.116, 9.949, 18.121], [6.992, 4.747, 22.05], [9.166, 6.179, 18.456], [5.502, 6.517, 19.463], [0.383, 9.973, 19.486], [0.325, 9.995, 21.561], [6.698, 4.702, 19.902], [0.325, 6.497, 21.561], [8.434, 4.749, 23.576], [8.009, 7.942, 17.932], [6.989, 8.248, 22.053], [1.743, 4.744, 22.045], [1.587, 1.298, 19.87], [4.135, 10.259, 15.496], [2.906, 1.196, 18.09], [0.06, 1.788, 14.129], [4.325, 9.996, 23.151], [1.535, 8.3, 19.96], [9.138, 3.236, 18.323], [4.13, 5.04, 19.275], [2.636, 4.638, 17.98], [1.742, 1.247, 22.044], [9.578, 6.497, 23.148], [9.568, 1.035, 19.465], [5.622, 4.746, 23.52], [1.308, 2.975, 17.773], [4.325, 6.495, 23.15], [5.577, 2.995, 21.566], [7.93, 1.413, 18.344], [3.148, 4.796, 16.077], [4.325, 8.13, 19.073], [3.18, 8.246, 23.572], [1.445, 10.077, 17.815], [0.373, 1.247, 23.516], [6.757, 1.342, 19.964], [1.192, 4.718, 19.782], [8.532, 8.111, 16.04], [0.202, 2.842, 19.465], [2.853, 9.996, 21.761], [8.102, 9.997, 21.764], [5.621, 8.246, 23.526], [6.94, 8.651, 13.876], [10.094, 3.192, 15.913], [7.101, 6.333, 14.092], [2.79, 8.81, 15.772], [2.771, 1.138, 16.088], [3.859, 2.968, 18.025], [0.042, 8.26, 10.73], [4.741, 8.894, 14.066], [2.771, 7.931, 13.391], [9.665, 8.53, 18.965], [9.536, 6.586, 14.533], [7.822, 4.754, 18.031], [8.704, 10.4, 14.192], [2.757, 8.373, 17.78], [0.709, 10.186, 15.302], [0.896, 4.796, 14.683], [7.886, 2.277, 14.592], [6.318, 0.22, 15.403], [6.596, 4.361, 14.6]]}, "run_times": ["melt and quench of 2 cells with the learned potential PET-MAD, 64 runs (163 atoms): 2,056 to 5,463 s each on 4 vCPUs (AMD EPYC, Intel Xeon).", "r²SCAN relaxation, 126 runs (163 atoms): 130 to 1,142 s each on 16 vCPUs (AMD EPYC, Intel Xeon).", "HSE06 single point, 4 runs (163 atoms): 418 to 1,018 s each on 16 vCPUs (AMD EPYC, Intel Xeon)."]}